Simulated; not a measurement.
{"formula": "CdGaSbS", "space_group": "R3m", "property": "point defect", "of": {"defect": "N on S's site"}, "method": {"name": "r²SCAN+rVV10 supercell at one k-point, searched from several starting structures in PBEsol, corrected for its size, and set against HSE06's band edges", "program": "VASP 6.6.1, with our DFT code for the band edges and the permittivity, and pydefect 0.10.1 for the correction", "known_error": "Twenty-four acceptors' levels were 0.26 eV from measured ones on average, and mostly too deep; formation energies were 0.5 eV off for Schottky and Frenkel pairs, nearly all in halides, and a like calculation of neutral oxygen vacancies was 0.8 eV off."}, "notes": ["Charges from +1 to −1 were calculated, in a supercell of 48 atoms whose images lie 11.2 Å apart. There, at one mean-value k-point, away from Γ, VASP relaxed ten defect structures with PBEsol, and then, with r²SCAN+rVV10, the best at each charge that the defect held. A relaxation stops, often at its first step in the second functional, once it is predicted to gain under 4 meV more in the first or 8 meV in the second, and that gain is counted. One that runs out of steps may have up to 50 meV left. The size correction (after Kumagai and Oba) uses a static permittivity of 11.7 to 12.4 by axis.", "N₂ is taken as no richer than at 1000 K and 1 bar, and all else is at 0 K.", "Only the nearest neighbours are listed, so longer bonds may be left out.", "The remaining notes are on the crystal's structure and ground state.", "Without spin–orbit coupling, a narrow gap in r²SCAN+rVV10 of a compound of Sb, Te, Hg or Tl can be too wide as well as too narrow.", "With spin–orbit coupling a gap in r²SCAN+rVV10 is usually too narrow, so it needn't be nearer the real one than the gap without."], "caution": "Some of these results are doubtful; see the notes after them.", "values": {"host_band_gap_eV": 0.91, "stable_charges": [0, -1], "transition_levels": [{"charges": "0/-1", "above_valence_band_eV": 0.03, "below_conduction_band_eV": 0.88, "kind": "shallow acceptor"}], "formation_energy_with_fermi_level_at_valence_band_top_eV": {"0": 2.09, "-1": 2.12}, "formation_energy_with_fermi_level_in_mid_gap_eV": 1.67, "growth_for_these_energies": {"favours_the_defect": "most", "chemical_potentials_from_elements_at_0_K_eV": {"N": -1.03, "S": -1.43}, "in_equilibrium_with": ["the phases into which the crystal would decompose, in its place", "solid CdS from the Materials Project", "solid GaSb from the Materials Project", "solid CdSb from the Materials Project", "solid GaN from the Materials Project"]}}, "structure": {"cell": {"a": 4.239, "c": 20.65}, "sites": [["Cd", "3a", 0, 0, 0], ["Ga", "3a", 0, 0, 0.489], ["Sb", "3a", 0, 0, 0.8655], ["S", "3a", 0, 0, 0.3762]], "relaxed_in": "r²SCAN+rVV10", "starting_structure": "a calculated one, made by putting other elements into a structure from the Materials Project or the Crystallography Open Database and relaxing it with the learned potential PET-OMat"}, "ground_state": {"method": "r²SCAN+rVV10", "program": "our DFT code", "energy_above_hull_meV_per_atom": 14, "magnetic_order": "none"}, "repeats": [{"of": "the study of a defect", "report": ["With r²SCAN+rVV10, our DFT code recomputed the charge states that are stable or nearly so, on VASP's structures, with its own PAW files and elemental energies. The conditions of growth, the permittivity and HSE06's shift of the band edges weren't recomputed. Our DFT code's orbitals weren't examined, so VASP's runs decide which states count, and which of them move with a band edge. VASP's values are in brackets. Counting from the valence-band top, it has (0/−1) shallow, about 0.029 eV from the valence-band top by a hydrogen-like model (shallow, about 0.029 eV from the valence-band top by a hydrogen-like model). The defect's formation energy in mid-gap is 1.88 eV (1.67 eV). A shallow level comes from our DFT code's own mass, but the search for a deeper state wasn't repeated.", "VASP finds no donor level, and the states that our DFT code repeated give none. A shallow level is a hydrogen-like estimate from our DFT code's own mass, and the search for a deeper state wasn't repeated."], "run_times": {"this_calculation": ["Our DFT code, r²SCAN+rVV10 single point, 2 runs (48 atoms, 1 k-point): 36 s and 45 s (charged cell) on 4 vCPUs (Intel Xeon).", "pydefect, finite-size charge corrections: 2 s on 4 vCPUs (AMD EPYC).", "Our DFT code, r²SCAN+rVV10 single point with band energies, 2 runs (4 atoms, 196 k-points): 9 s (bands at 4 k-points) and 11 s (bands at 26 k-points) on 4 vCPUs (Intel Xeon).", "Together these used 6.9 vCPU-minutes."]}}], "notes_on_the_results": {"notes": ["Aligned by the mean electrostatic potential, HSE06's valence-band top lies 0.17 eV below r²SCAN+rVV10's, and its conduction-band bottom 0.23 eV above r²SCAN+rVV10's, whose gap is 0.50 eV with the supercell's settings. These values leave out spin–orbit coupling, which narrows the ground state's gap by 0.20 eV. Unless it is said below, a deep level stays put while those edges move, so its depth changes by that edge's shift.", "The level (0/−1) is shallow: no deeper state of its hole was found by a search that began in PBEsol, and a hydrogen-like model with a calculated band mass of 0.32 free-electron masses binds it by roughly 0.029 eV.", "At a charge of −1, it has 1 Ga at 1.91 Å and 3 Cd at 2.23 Å, where S had 1 Ga at 2.33 Å and 3 Cd at 2.60 Å.", "These energies put the crystal 14 meV per atom above its competing phases of other formulas, which is within the functional's error, so it is taken as level with them, which narrows the chemical potentials' range or fixes them.", "With the Fermi level at the valence-band top, the formation energy is 4.52 eV at a charge of +1. By these runs that charge is never stable, and in a larger cell the defect may not keep it."]}, "run_times": {"this_property": ["Our DFT code, r²SCAN single point, 2 runs (4 atoms): 6 s (108 k-points) and 8 s (392 k-points) on 4 vCPUs (AMD EPYC).", "Our DFT code, r²SCAN single point with band energies, 4 runs (4 atoms): from 5 s (196 k-points, bands at 4 k-points) to 13 s (242 k-points, bands at 150 k-points) on 4 vCPUs (AMD EPYC), summing to 32 s.", "Our DFT code, HSE06 single point with band energies (4 atoms, 196 k-points, bands at 1 k-point): 36 s on 16 vCPUs (AMD EPYC).", "Our DFT code, r²SCAN DFPT Γ-point phonons, permittivity and Born charges with their ground state (4 atoms, 392 k-points, further k-points of its own for the field's response): 1.7 min on 4 vCPUs (AMD EPYC).", "pydefect, finite-size charge corrections, 9 runs: 2 to 3 s each on 4 vCPUs (AMD EPYC), summing to 19 s.", "Its runs, timed or not, include those on the perfect crystal, and any on an element, but not those behind its hull of competing phases."]}}